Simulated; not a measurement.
{"film": "amorphous In–Ga–Zn oxide (In:Ga:Zn = 5:1:6)", "defect": "one added H", "series": "Added H atoms in amorphous In–Ga–Zn oxide (In:Ga:Zn = 5:1:6), from site to site", "method": "Plane-wave PAW DFT in our DFT code, at the one k-point (¼, ¼, ¼) and at the film's own fixed lattice. r²SCAN found the structures, with the middle of a smooth cutoff at 330 eV in the searches and then at 540 eV. HSE06, DD-PBE0 and HISS are single points at those structures, at 510 eV. DD-PBE0 has 1/ε∞ = 0.256 of exact exchange, by the film's calculated ε∞, and HISS is a double range-separated hybrid. An even number of electrons was relaxed without spin, and then tested for a lower magnetic state in r²SCAN, but in the hybrids only at saddles with a narrow gap. \"HSE06, relaxed\" is no single point, but has each structure converged again in HSE06. At each charge DFT relaxed starting structures about the site, and for a full shell that stayed there a learned potential proposed more. The lowest form at the site was taken, which needn't be the lowest in the cell. Where hops were searched, it then settled, step by step, into any lower minimum that it reaches with its electrons kept, either over less than 0.2 eV or, if that minimum is no hop away, by a way no higher than its lowest hop. Values are for the settled form unless they say otherwise. H was searched throughout one sphere, of radius 3.5 Å about an O, so its forms lie at different places. At +1 it's a hydroxyl. At −1 it was searched as H⁻ on metal, and separately as a hydroxyl beside two electrons that metals trap within 4.2 Å of the H, and a level takes the lower of those in each method unless it says otherwise. That second search mostly began by drawing two metals together as the O between them made way. It had no learned potential, hops or settling, so how fast its form arises is unknown, and charge 0 wasn't started from it. A hop moves an O or H by over 1.5 Å to another site, or changes what an H is bonded to. It keeps any trapped electrons at every minimum and saddle on its way, and in r²SCAN has a barrier back of at least 0.15 eV. Its barrier is r²SCAN's highest saddle over the start, with no zero-point energy or correction for images. Where it has several, those within 0.1 eV of that one were tested too, and some lower ones, as where its prefactor is large. Its rate adds the waiting time over any of them that lengthens the wait by a quarter or more in some method. An untested one may still be the slowest. A rate is along that one way, and counts no time in any minimum but the start. A hop's end may fall further. A single hop may be undone, so these aren't the activation energies of diffusion. Climbing-image nudged elastic bands (NEBs) ran towards the likeliest neighbouring minima. A saddle was sought at each hump, and any that converged was relaxed down both sides, until saddles, or NEBs with no hump, joined the two ends, or a few rounds had run. The lowest hops found are given, with each sort of end in turn. Rates are from harmonic transition-state theory with quantum modes and no thermal expansion, times Skodje and Truhlar's tunnelling factor for a parabolic barrier. A prefactor is one saddle's rate divided by exp(−barrier/kT), so it includes the zero-point energy, which the barrier leaves out. Every method's rate has r²SCAN's prefactor, in which any other mode within 15 cm⁻¹ of zero counts as 15. The modes are the whole cell's, at the lower cutoff. Structures and charges are r²SCAN's. In, Ga and Zn count as bonded to O within 2.65, 2.35 and 2.5 Å, and to H within 2.45, 2.2 and 2.25. A bond to O is broken or made if it passes that by 0.15 Å on both sides. Coordinates are in Å from the O, the vacant site, the H or the middle of two H.", "film's_making": "The film is modelled by 7 cubic, periodic and stoichiometric cells of 162 atoms, with no surface and no hydrogen of their own. A learned potential cooled each from a melt, at 10 K/ps from 1,900 to 700 K, at no pressure. 1 more of this film's cells was dropped for beginning to crystallise. r²SCAN relaxed the cells to zero pressure, though a cube keeps a shear stress of about 1 GPa, and aged them: it put a vacancy (neutral, and +2) or a proton at each O, or a hydride beside each metal atom, relaxed, undid that and relaxed again, and kept any form that was over 0.04 eV lower with no O–O or metal–metal bond. A wider search can still find lower ones. A sputtered or ALD film isn't made so, and its structure may differ.", "known_errors": "At 34 sites r²SCAN's search was repeated with twice the effort and another seed. Of their 50 lowest barriers, 37 stayed within 0.05 eV. The rest moved by a median of 24%, and three several-fold, mostly as the defect began in another form. At the full cutoff and with opposite finite differences, 12 hops' r²SCAN prefactors moved by 0.08 of a decade (root mean square; 20%), but the harmonic approximation itself wasn't tested. Converged again in cells eight times as large, in r²SCAN at the lower cutoff, 61 barriers moved by 0.10 eV (root mean square; 12% of their mean), and most where the defect rearranges the film widely. Nine more had saddles whose filled level lay over r²SCAN's conduction edge or within 0.3 eV of it, and at least four of those ionised. Even with their electrons kept at the defect, the nine fell by 25% on average (17% in HSE06 at those structures), and two by over 75%. At the same structures, 31 r²SCAN barriers differed in VASP by 0.05 eV (root mean square; 6%). Against the RPA at the same structures, 36 barriers of defects with H were on average 12% lower in r²SCAN, and 7 to 8% in HSE06 and DD-PBE0, while HISS's scattered by 12%. For 24 of bare vacancies, the root mean square difference was 5% in HSE06 and DD-PBE0, 10% in r²SCAN and 14% in HISS. ", "lab_check": "We found no measurement of single hops in a film, or of H⁻'s, so only H⁺'s long-range diffusion was tested. For H⁺ in crystalline In₂O₃, HSE06's diffusivity at 450 °C was 6 times the measured one, within our bar of 30 times, but its activation energy was 44% (0.21 eV) too high, which misses our bar of 25%. In amorphous InGaZnO₄, HSE06's diffusivity (a geometric mean of eight cells) was off from four measured ones by a factor of 12 (from the logarithms' root mean square), within the bar of 30, being about 12 times too low at 100 °C and 19 times too high at 400. Its activation energy was 54% (0.44 eV) over the slope through those four, which misses the bar of 25%, and the other methods' were 46 to 68% over. The search was widened after the first comparison, in which HSE06 had a factor of 14 and 61%. The four are from one study, by way of a later paper's figure, of films rich in H whose ratio we took to be 1:1:1, and don't lie on one line: deuterium's slope up to 200 °C is 0.89 eV, and H's from 300 °C is 1.29. In crystalline ZnO, where we set no bar as measured slopes disagree, HSE06's diffusivity at 300 °C was about 85 times two measured ones, which traps may lower. Models of films' anneals and transistors' drift that were built on like calculations have missed their tests against measurements.", "cell": {"atoms": "In30 Ga6 Zn36 O90", "side_Å": 12.73, "film's_density_g/cm³": 6.14}, "site": "cell 7, site 121, an O that was chosen at random, apart from its cell's others", "charges": [{"charge": "+1", "start": {"hydrogen_is": "a hydroxyl", "hydrogen": [{"nearest_O_Å": 0.983, "next_O_Å": 1.79, "between_those_O_Å": 2.75, "nearest_O's_metals": "In at 2.06 Å (6 O), In at 2.42 Å (5 O)", "Bader_charge_e": 0.61}]}, "search": "16 relaxations at neighbouring places, 24 NEBs and 31 saddles", "hops": [{"hop": "the proton moves to another O", "saddles_on_the_way": 1, "H_moves_Å": [1.38], "film's_change": {"furthest_move": "Ga by 0.70 Å", "move_over_0.5_Å": "1 Ga and 1 Zn", "bonds_broken": "1 Ga–O", "bonds_made": "1 Ga–O and 1 Zn–O"}, "saddle": {"its_unstable_mode_moves_most": "H", "hydrogen": [{"nearest_O_Å": 0.989, "next_O_Å": 1.81, "between_those_O_Å": 2.57, "nearest_O's_metals": "Ga at 1.99 Å (6 O), In at 2.22 Å (5 O), In at 2.36 Å (5 O)", "Bader_charge_e": 0.61}], "atoms_within_3.5_Å_of_the_moving_H_xyz": "H 0.00 0.00 0.00; O 0.07 -0.85 0.51; O 0.61 0.43 -1.65; Ga 1.15 -1.60 -0.98; O 0.06 1.73 1.86; In 0.63 -0.14 2.53; In -2.02 -1.82 0.02; O -2.71 -0.01 0.80; O -0.56 -2.83 -1.15; In -0.47 2.16 -2.20; Zn 0.94 2.94 0.57; O 2.99 -1.21 -0.37; O 2.63 2.06 0.13; Zn -3.10 1.59 -0.18", "imaginary_wavenumber_cm⁻¹": 78}, "end": {"hydrogen_is": "a hydroxyl", "hydrogen": [{"nearest_O_Å": 0.973, "next_O_Å": 2.21, "between_those_O_Å": 2.77, "nearest_O's_metals": "Ga at 1.99 Å (5 O), In at 2.22 Å (5 O), In at 2.34 Å (5 O)", "Bader_charge_e": 0.6}]}, "end_over_the_start_eV": {"r²SCAN": 0.49, "HSE06": 0.59, "DD-PBE0": 0.59, "HISS": 0.68, "HSE06, relaxed": 0.59}, "barrier_eV": {"r²SCAN": 0.68, "HSE06": 0.77, "DD-PBE0": 0.78, "HISS": 0.92, "HSE06, relaxed": 0.78}, "barrier's_range_across_methods": {"eV": 0.24, "percent_of_their_mean": 31}, "zero-point_change_eV": -0.04, "rates": {"100 °C": {"prefactor_THz": 13.0, "log10_of_the_rate_per_second": {"r²SCAN": 4.0, "HSE06": 2.7, "DD-PBE0": 2.6, "HISS": 0.7, "HSE06, relaxed": 2.6}, "range_in_decades": 3.3, "H's_rate_over_D's": 1.0}, "250 °C": {"prefactor_THz": 11.0, "log10_of_the_rate_per_second": {"r²SCAN": 6.5, "HSE06": 5.6, "DD-PBE0": 5.5, "HISS": 4.2, "HSE06, relaxed": 5.6}, "range_in_decades": 2.4, "H's_rate_over_D's": 1.0}, "400 °C": {"prefactor_THz": 10.0, "log10_of_the_rate_per_second": {"r²SCAN": 7.9, "HSE06": 7.2, "DD-PBE0": 7.2, "HISS": 6.1, "HSE06, relaxed": 7.2}, "range_in_decades": 1.8, "H's_rate_over_D's": 1.0}}}, {"hop": "the proton moves to another O", "saddles_on_the_way": 2, "H_moves_Å": [3.09], "film's_change": {"furthest_move": "Ga by 1.03 Å", "move_over_0.5_Å": "1 Ga and 1 Zn", "bonds_broken": "2 Ga–O", "bonds_made": "1 In–O, 1 Ga–O and 1 Zn–O"}, "saddle": {"its_unstable_mode_moves_most": "H", "hydrogen": [{"nearest_O_Å": 1.201, "next_O_Å": 1.28, "between_those_O_Å": 2.48, "nearest_O's_metals": "Zn at 2.03 Å (4 O), Zn at 2.11 Å (4 O), In at 2.22 Å (6 O)", "Bader_charge_e": 0.61}], "atoms_within_3.5_Å_of_the_moving_H_xyz": "H 0.00 0.00 0.00; O -0.99 -0.34 -0.59; O 1.05 0.49 0.54; In -0.21 0.25 -2.58; In 1.01 2.47 -0.08; Zn -2.41 1.23 -0.56; In -0.16 -1.63 2.23; O -1.13 2.56 0.09; Zn -1.92 -2.14 -0.52; Ga 2.71 -0.31 1.21; Zn -1.48 1.81 1.89; Zn 1.26 -2.60 -0.92; O 1.57 1.46 -2.15; O -1.11 0.17 2.85; O 2.90 -1.37 -0.37; O 0.89 -1.67 -2.63; O 0.79 -3.07 0.91; O 1.84 -1.00 2.71", "imaginary_wavenumber_cm⁻¹": 990}, "end": {"hydrogen_is": "a hydroxyl", "hydrogen": [{"nearest_O_Å": 0.966, "next_O_Å": 2.5, "between_those_O_Å": 2.9, "nearest_O's_metals": "Zn at 2.05 Å (4 O), In at 2.25 Å (6 O), Zn at 2.30 Å (4 O)", "Bader_charge_e": 0.54}]}, "end_over_the_start_eV": {"r²SCAN": 0.37, "HSE06": 0.36, "DD-PBE0": 0.36, "HISS": 0.3}, "barrier_eV": {"r²SCAN": 0.71, "HSE06": 0.79, "DD-PBE0": 0.8, "HISS": 0.94, "HSE06, relaxed": 0.74}, "barrier's_range_across_methods": {"eV": 0.23, "percent_of_their_mean": 29}, "zero-point_change_eV": -0.18, "other_saddles_that_slow_it": [{"over_r²SCAN's_highest_eV": {"r²SCAN": -0.1, "HSE06": -0.16, "DD-PBE0": -0.17, "HISS": -0.31}, "imaginary_wavenumber_cm⁻¹": 61, "zero-point_change_eV": -0.03, "prefactor_THz": {"100 °C": 230.0, "250 °C": 240.0, "400 °C": 250.0}}], "rates": {"100 °C": {"prefactor_THz": 40000.0, "log10_of_the_rate_per_second": {"r²SCAN": 6.0, "HSE06": 5.6, "DD-PBE0": 5.5, "HISS": 3.9, "HSE06, relaxed": 6.3}, "range_in_decades": 2.4, "H's_rate_over_D's": 1.4}, "250 °C": {"prefactor_THz": 8900.0, "log10_of_the_rate_per_second": {"r²SCAN": 8.4, "HSE06": 8.0, "DD-PBE0": 8.0, "HISS": 6.9, "HSE06, relaxed": 8.5}, "range_in_decades": 1.7, "H's_rate_over_D's": 1.4}, "400 °C": {"prefactor_THz": 4300.0, "log10_of_the_rate_per_second": {"r²SCAN": 9.7, "HSE06": 9.4, "DD-PBE0": 9.4, "HISS": 8.5, "HSE06, relaxed": 9.8}, "range_in_decades": 1.2, "H's_rate_over_D's": 1.3}}, "notes": ["At the end, relaxing in HSE06 led to another structure, with a move of 0.6 Å, so that has no value.", "Its prefactor is unusually large, as the modes are much softer at the saddle. The harmonic rate may be too high.", "Its rates, and H's over D's (in r²SCAN), count the other saddle given too, while the barrier and the prefactor beside them are those of r²SCAN's highest alone. A height over it is from single points at both saddles, as the search left them, with spin tested only at a narrow gap. Relaxed HSE06 takes HSE06's."]}, {"hop": "the proton moves to another O", "saddles_on_the_way": 4, "H_moves_Å": [4.8], "film's_change": {"furthest_move": "O by 1.52 Å", "move_over_0.5_Å": "5 O, 1 Ga, 2 Zn and 1 In", "bonds_broken": "5 In–O, 2 Ga–O and 3 Zn–O", "bonds_made": "4 In–O, 1 Ga–O and 4 Zn–O"}, "saddle": {"its_unstable_mode_moves_most": "H", "hydrogen": [{"nearest_O_Å": 1.176, "next_O_Å": 1.25, "between_those_O_Å": 2.39, "nearest_O's_metals": "In at 2.07 Å (5 O), In at 2.16 Å (6 O), In at 2.36 Å (6 O)", "Bader_charge_e": 0.58}], "atoms_within_3.5_Å_of_the_moving_H_xyz": "H 0.00 0.00 0.00; O 0.22 0.97 -0.62; O -0.50 -0.80 0.82; In -2.01 0.43 -0.09; In 1.99 0.75 0.42; O -1.48 -0.77 -1.80; In 0.27 -1.83 -1.63; O 2.05 -1.02 -0.93; O 1.50 0.37 2.41; Ga -0.08 -2.53 1.35; Zn -0.31 1.09 2.69; O -1.50 2.09 1.51; In -0.37 2.07 -2.38; O -2.19 2.23 -1.16; O -0.07 -3.44 -0.28", "imaginary_wavenumber_cm⁻¹": 892}, "end": {"hydrogen_is": "a hydroxyl", "hydrogen": [{"nearest_O_Å": 0.975, "next_O_Å": 2.0, "between_those_O_Å": 2.65, "nearest_O's_metals": "In at 2.18 Å (6 O), In at 2.19 Å (6 O), In at 2.44 Å (6 O)", "Bader_charge_e": 0.59}]}, "end_over_the_start_eV": {"r²SCAN": 0.17, "HSE06": 0.14, "DD-PBE0": 0.14, "HISS": 0.03, "HSE06, relaxed": 0.12}, "barrier_eV": {"r²SCAN": 1.23, "HSE06": 1.19, "DD-PBE0": 1.19, "HISS": 1.1, "HSE06, relaxed": 1.17}, "barrier's_range_across_methods": {"eV": 0.13, "percent_of_their_mean": 11}, "zero-point_change_eV": -0.07, "rates": {"100 °C": {"prefactor_THz": 230.0, "log10_of_the_rate_per_second": {"r²SCAN": -2.2, "HSE06": -1.7, "DD-PBE0": -1.7, "HISS": -0.4, "HSE06, relaxed": -1.4}, "range_in_decades": 1.8, "H's_rate_over_D's": 4.0}, "250 °C": {"prefactor_THz": 92.0, "log10_of_the_rate_per_second": {"r²SCAN": 2.1, "HSE06": 2.5, "DD-PBE0": 2.5, "HISS": 3.4, "HSE06, relaxed": 2.7}, "range_in_decades": 1.3, "H's_rate_over_D's": 2.7}, "400 °C": {"prefactor_THz": 58.0, "log10_of_the_rate_per_second": {"r²SCAN": 4.6, "HSE06": 4.9, "DD-PBE0": 4.9, "HISS": 5.6, "HSE06, relaxed": 5.0}, "range_in_decades": 1.0, "H's_rate_over_D's": 2.2}}}]}, {"charge": "−1", "start": {"hydrogen_is": "H on metal", "hydrogen": [{"nearest_O_Å": 2.661, "its_metals": "Zn at 1.60 Å (3 O), Zn at 1.72 Å (4 O)", "Bader_charge_e": -0.42}]}, "search": "41 relaxations at neighbouring places, 16 NEBs and 24 saddles", "ionising": "It can give electrons to the conduction band, as it becomes a hydroxyl. In r²SCAN the lowest such way found has its top 1.01 eV over the start. That is only an upper bound, and has no rate, since the band lies well over its true edge at this k-point. That way is lower than any hop that was found at this charge, so in r²SCAN it would probably ionise first.", "hops": [{"hop": "H moves among the metals", "saddles_on_the_way": 4, "H_moves_Å": [4.38], "film's_change": {"furthest_move": "Zn by 1.40 Å", "move_over_0.5_Å": "2 Zn and 3 O", "bonds_broken": "2 In–O and 3 Zn–O", "bonds_made": "3 Zn–O"}, "saddle": {"its_unstable_mode_moves_most": "H", "hydrogen": [{"nearest_O_Å": 2.412, "its_metals": "In at 1.99 Å (5 O), In at 2.39 Å (4 O)", "Bader_charge_e": -0.49}], "atoms_within_3.5_Å_of_the_moving_H_xyz": "H 0.00 0.00 0.00; In -1.41 0.54 -1.30; In 0.70 2.20 0.60; Zn -1.42 0.26 1.93; O 0.33 1.90 -1.45; O -2.33 -0.55 0.36; O 0.23 1.11 2.37; Ga -1.63 -2.24 0.58; O 2.51 1.16 0.77; O -0.06 -2.42 1.55; O -0.46 -0.75 -2.78; In 0.72 -2.28 -2.06; Zn 3.13 -0.07 -0.58; Zn 2.14 0.22 2.41; O -2.25 2.41 -0.60; O -1.34 -3.03 -1.09", "imaginary_wavenumber_cm⁻¹": 242}, "end": {"hydrogen_is": "H on metal", "hydrogen": [{"nearest_O_Å": 2.439, "its_metals": "In at 1.76 Å (4 O), Zn at 1.85 Å (4 O)", "Bader_charge_e": -0.39}]}, "end_over_the_start_eV": {"r²SCAN": 0.28, "HSE06": 0.21, "DD-PBE0": 0.21, "HISS": 0.14, "HSE06, relaxed": 0.21}, "barrier_eV": {"r²SCAN": 1.68, "HSE06": 1.7, "DD-PBE0": 1.71, "HISS": 1.87, "HSE06, relaxed": 1.71}, "barrier's_range_across_methods": {"eV": 0.18, "percent_of_their_mean": 10}, "zero-point_change_eV": -0.07, "rates": {"100 °C": {"prefactor_THz": 220.0, "log10_of_the_rate_per_second": {"r²SCAN": -8.4, "HSE06": -8.7, "DD-PBE0": -8.7, "HISS": -10.9, "HSE06, relaxed": -8.7}, "range_in_decades": 2.5, "H's_rate_over_D's": 1.8}, "250 °C": {"prefactor_THz": 140.0, "log10_of_the_rate_per_second": {"r²SCAN": -2.1, "HSE06": -2.2, "DD-PBE0": -2.3, "HISS": -3.8, "HSE06, relaxed": -2.3}, "range_in_decades": 1.8, "H's_rate_over_D's": 1.6}, "400 °C": {"prefactor_THz": 120.0, "log10_of_the_rate_per_second": {"r²SCAN": 1.5, "HSE06": 1.3, "DD-PBE0": 1.3, "HISS": 0.1, "HSE06, relaxed": 1.3}, "range_in_decades": 1.4, "H's_rate_over_D's": 1.4}}}, {"hop": "H moves among the metals", "saddles_on_the_way": 5, "H_moves_Å": [4.05], "film's_change": {"furthest_move": "O by 1.37 Å", "move_over_0.5_Å": "3 O and 1 Zn", "bonds_broken": "2 In–O and 3 Zn–O", "bonds_made": "1 In–O, 1 Ga–O and 2 Zn–O"}, "saddle": {"its_unstable_mode_moves_most": "H", "hydrogen": [{"nearest_O_Å": 2.233, "its_metals": "Zn at 1.67 Å (3 O), In at 2.21 Å (5 O), In at 2.38 Å (6 O)", "Bader_charge_e": -0.42}], "atoms_within_3.5_Å_of_the_moving_H_xyz": "H 0.00 0.00 0.00; Zn 0.78 -1.42 -0.39; In -1.38 0.60 -1.62; O -2.03 -0.87 -0.36; In -1.35 -0.97 1.71; O 0.30 1.93 -1.43; O 2.38 -0.45 0.06; O -0.25 -2.61 0.83; Zn 2.32 1.10 -1.00; O 0.70 -0.25 2.89; Zn 2.27 0.31 1.92; Zn 0.77 3.11 0.17; O 2.18 2.19 1.11; O -2.49 0.74 2.23; O 1.64 -2.47 -1.83", "imaginary_wavenumber_cm⁻¹": 132}, "end": {"hydrogen_is": "H on metal", "hydrogen": [{"nearest_O_Å": 2.407, "its_metals": "Zn at 1.63 Å (3 O), In at 1.92 Å (4 O)", "Bader_charge_e": -0.44}]}, "end_over_the_start_eV": {"r²SCAN": 1.1, "HSE06": 1.15, "DD-PBE0": 1.16, "HISS": 1.23}, "barrier_eV": {"r²SCAN": 1.85, "HSE06": 1.91, "DD-PBE0": 1.91, "HISS": 2.06, "HSE06, relaxed": 1.91}, "barrier's_range_across_methods": {"eV": 0.21, "percent_of_their_mean": 11}, "zero-point_change_eV": -0.03, "rates": {"100 °C": {"prefactor_THz": 20.0, "log10_of_the_rate_per_second": {"HSE06": -12.5, "DD-PBE0": -12.5, "HISS": -14.5, "HSE06, relaxed": -12.5}, "range_in_decades": 2.0, "H's_rate_over_D's": 1.4}, "250 °C": {"prefactor_THz": 16.0, "log10_of_the_rate_per_second": {"HSE06": -5.2, "DD-PBE0": -5.2, "HISS": -6.6, "HSE06, relaxed": -5.2}, "range_in_decades": 1.4, "H's_rate_over_D's": 1.2}, "400 °C": {"prefactor_THz": 15.0, "log10_of_the_rate_per_second": {"HSE06": -1.1, "DD-PBE0": -1.2, "HISS": -2.2, "HSE06, relaxed": -1.1}, "range_in_decades": 1.1, "H's_rate_over_D's": 1.2}}, "notes": ["At the saddle, in r²SCAN, the highest filled level lies over the conduction edge or within 0.3 eV of it, so in a larger cell the band may take its electrons.", "At the end, relaxing in HSE06 led to another structure, with a move of 1.3 Å, so that has no value."]}]}], "note_on_the_runs": "A run of rough relaxations has up to four, with the time of all and the steps of the longest.", "run_times": ["rough r²SCAN relaxations of a search, in our DFT code, 15 runs (163 atoms): 125 to 568 s each on 8 vCPUs (AMD EPYC, Intel Xeon).", "rough r²SCAN bands, with their saddles and descents, in our DFT code, 40 runs (163 atoms): 114 to 2,227 s each on 8 vCPUs (AMD EPYC, Intel Xeon).", "r²SCAN saddle search and single point, in our DFT code, 6 runs (163 atoms): 229 to 305 s each on 8 vCPUs (AMD EPYC).", "single points in HSE06, DD-PBE0, HISS, with the search for lower states, in our DFT code, 10 runs (163 atoms): 36 to 74 s each on one H200.", "HSE06 saddle search and single point, in our DFT code, 5 runs (163 atoms): 26 to 56 s each on one H200.", "r²SCAN relaxation and single point, in our DFT code, 5 runs (163 atoms): 220 to 267 s each on 8 vCPUs (AMD EPYC).", "HSE06 relaxation and single point, in our DFT code, 5 runs (163 atoms): 21 to 28 s each on one H200.", "the whole cell's rough r²SCAN force constants, by finite differences, in our DFT code, 7 runs (163 atoms): 151 to 211 s each on one H200.", "the whole cell's rough r²SCAN force constants, by finite differences, in our DFT code (163 atoms): 201 s on one H100.", "single points in r²SCAN, HSE06, DD-PBE0, HISS, with the search for lower states, in our DFT code, 2 runs (163 atoms): 45 to 51 s each on one H100."]}